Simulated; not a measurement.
{"formula": "Sc4ZrIn5", "space_group": "P4/mmm", "property": "a calculation that gave no result", "of": {"calculation": "magnetocrystalline anisotropy", "settings": {"functional": "r2SCAN", "self-consistent": false}}, "method": {"name": "magnetocrystalline anisotropy, for the crystal as relaxed in r²SCAN", "program": "dft"}, "notes": ["The remaining notes are on the crystal's structure and ground state.", "r²SCAN can give a metal moments that are too large, or that the real one lacks, and can choose the wrong order."], "caution": "The crystal's structure or ground state is in some doubt; see the notes after the results.", "structure": {"cell": {"a": 3.177, "c": 21.961}, "sites": [["Sc", "2g", 0, 0, 0.1994], ["Sc", "2g", 0, 0, 0.3998], ["Zr", "1a", 0, 0, 0], ["In", "1d", 0.5, 0.5, 0.5], ["In", "2h", 0.5, 0.5, 0.1003], ["In", "2h", 0.5, 0.5, 0.3]], "relaxed_in": "r²SCAN", "starting_structure": "a calculated one from the Alexandria database"}, "ground_state": {"method": "r²SCAN", "program": "dft", "energy_above_hull_meV_per_atom": 0, "magnetic_order": "antiferromagnetic", "kind_of_order_is_decided_in_this_method": false}, "notes_on_the_results": {"notes": ["The anisotropy is not settled, since the spins' response to spin–orbit coupling could not be solved.", "The remaining notes are on the crystal's structure and ground state.", "The magnetic order is undecided, since the lowest states are too close to rank with confidence."]}, "run_times": {"this_calculation": ["r²SCAN single point with force-theorem magnetic anisotropy, stopped by an error (10 atoms, 162 k-points, spin-polarised): 52 s on 16 vCPUs (AMD EPYC)."]}}